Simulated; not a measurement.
{"formula": "La2PtSn", "space_group": "Amm2", "property": "electric field gradients and quadrupole couplings", "method": {"name": "r²SCAN", "program": "dft", "known_error": "These runs use's own PAW data, which differ from the ground state's."}, "notes": ["The gradients are for atoms at rest. Vzz is the tensor's principal value of largest size. A coupling is the size of eQVzz/h, for the isotope's tabulated quadrupole moment Q (Stone, IAEA, INDC(NDS)-0833, 2021). A site's number counts its element's sites in the structure's order.", "Spin–orbit coupling is left out, which can move the gradients at and beside Pt and Sn. In our tests it moved some heavy elements' by next to nothing, and Bi's in Bi₂Se₃ by over half.", "We haven't compared a gradient at Pt with measurement, so the known error doesn't cover it."], "caution": "Some of these results are doubtful; see the notes after them.", "values": {"sites": {"La1": {"Vzz_1e21_V_per_m2": 3.43, "asymmetry": 0.77, "isotope": "139La", "quadrupole_coupling_size_MHz": 17.1, "highest_NQR_line_MHz": 3.43}, "La2": {"Vzz_1e21_V_per_m2": -6.84, "asymmetry": 0.97, "isotope": "139La", "quadrupole_coupling_size_MHz": 34.1, "highest_NQR_line_MHz": 6.56}, "Pt": {"Vzz_1e21_V_per_m2": 29.5, "asymmetry": 0.17, "Vzz_axis": "along b"}, "Sn": {"Vzz_1e21_V_per_m2": -8.11, "asymmetry": 0.97}}}, "structure": {"cell": {"a": 4.476, "b": 4.382, "c": 11.796}, "sites": [["La", "2a", 0, 0, 0], ["La", "2b", 0.5, 0, 0.284], ["Pt", "2a", 0, 0, 0.7406], ["Sn", "2b", 0.5, 0, 0.5744]], "relaxed_in": "r²SCAN", "starting_structure": "a calculated one from the Open Quantum Materials Database"}, "ground_state": {"method": "r²SCAN", "program": "dft", "energy_above_hull_meV_per_atom": 67, "magnetic_order": "none"}, "notes_on_the_results": {"notes": ["By Löwdin's projections in the DFT code, Pt's d orbitals hold 9.01 electrons, and dxy + dx²−y² − (dxz + dyz)/2 − dz² is −0.06, with z along the axis of Vzz. These counts move charge from anions to cations, so they compare only between sites with like neighbours, and to about 0.03 electron. A positive imbalance makes Vzz more positive, but uneven p orbitals, which aren't counted, often outweigh it.", "The gradient at Pt is what is left of large parts that cancel.", "At La1, La2 and Sn, a coarser mesh of k-points may change the gradient by up to a quarter, or by 0.04 × 10²¹ V/m² where it is small.", "Where the asymmetry is near 1, Vzz's sign and axis say little."]}, "run_times": {"this_property": ["r²SCAN single point with electric field gradients (4 atoms, 9,000 k-points): 94 s on 16 vCPUs (Intel Xeon).", "r²SCAN single point with electric field gradients on a coarser k-mesh as a check (4 atoms, 3,600 k-points): 1.8 min on 4 vCPUs (Intel Xeon).", "r²SCAN single point (4 atoms, 1,920 k-points): 84 s on 4 vCPUs (Intel Xeon).", "Together these used 38 vCPU-minutes."]}}